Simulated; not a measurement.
{"formula": "Y3ScO6", "space_group": "Cmc2_1", "property": "piezoelectric response", "method": {"name": "r²SCAN, from the Berry phases and stresses of strained cells, the Born charges and the vibrations at Γ, at 0 K", "program": "dft", "known_error": "In our tests of r²SCAN on three crystals like wurtzite, d₃₃ was 2 to 20% from the measured one, and a soft crystal's coefficients, or those whose electrons' and atoms' parts largely cancel, can be much further off."}, "notes": ["The coefficients are the independent ones of one domain, in Voigt's notation, with x along a and y in the plane of a and b. e is for a held strain, and d for a free crystal.", "The remaining notes are on the crystal's structure and ground state.", "The gap in r²SCAN is typically 20 to 30% too narrow, by our tests."], "caution": "The crystal's structure or ground state is in some doubt; see the notes after the results.", "structure": {"cell": {"a": 8.909, "b": 10.938, "c": 5.533}, "sites": [["Y", "4a", 0, 0.1028, 0], ["Y", "8b", 0.1998, 0.3874, 0.053], ["Sc", "4a", 0, 0.3388, 0.57], ["O", "4a", 0, 0.2775, 0.2254], ["O", "4a", 0, 0.4825, 0.8346], ["O", "8b", 0.1557, 0.2477, 0.7494], ["O", "8b", 0.1608, 0.0147, 0.2743]], "relaxed_in": "r²SCAN", "starting_structure": "a calculated one from the Alexandria database"}, "values": {"largest_longitudinal_e_C_per_m2": 0.33, "largest_longitudinal_d_pC_per_N": 3.0, "largest_shear_d_pC_per_N": 6.7, "size_of_hydrostatic_d_pC_per_N": 0.6, "largest_longitudinal_g_mV_m_per_N": 21.5, "largest_thickness_coupling_k2_percent": 0.3, "largest_shear_thickness_coupling_k2_percent": 1.9, "largest_clamped_film_e31f_C_per_m2": 0.54, "largest_harvesting_figure_GPa": 2.2, "e_C_per_m2": {"e15": 0.07, "e24": 0.37, "e31": -0.26, "e32": 0.21, "e33": -0.19}, "d_pC_per_N": {"d15": 1.2, "d24": 6.7, "d31": -1.4, "d32": 1.4, "d33": -0.5}, "elastic_constants_GPa": {"C11": 245, "C12": 91.0, "C13": 78.9, "C22": 277, "C23": 70.1, "C33": 335, "C44": 55.4, "C55": 57.2, "C66": 31.8}}, "ground_state": {"method": "r²SCAN", "program": "dft", "energy_above_hull_meV_per_atom": 66, "magnetic_order": "none"}, "notes_on_the_results": {"notes": ["The longitudinal e is largest in size along (x, y, z) = (0.00, 0.85, 0.53), at +0.33 C/m². Of that, −0.08 comes from the electrons with the atoms held, and +0.41 from the atoms' shifts, to which the vibration at 336 cm⁻¹ (76% O, 12% Y and 11% Sc, by kinetic energy) gives +0.25.", "A plate's most nearly longitudinal thickness vibration has a coupling k² of up to 0.3%, with the plate's normal along (x, y, z) = (0.00, 0.83, 0.55). Along it, the static permittivity with the cell held is 15.5, and the stiffness against stretching is 241 GPa. A shear thickness vibration's k² is up to 1.9%, with the normal along b. Its motion is along (x, y, z) = (0.00, 0.00, 1.00), with an e of 0.37 C/m² in size and a stiffness at zero field of 55.4 GPa. The static permittivity along that normal is 14.4.", "In a film that its substrate holds in the plane, the transverse coefficient e₃₁,f, which is the charge on its faces for a stretch in the plane, is up to 0.54 C/m² in size, with the film's normal along (x, y, z) = (0.00, 0.91, 0.41). With that normal, e₃₁,f is −0.54 C/m² for a stretch along (x, y, z) = (0.00, −0.41, 0.91), against −0.22 for one across that. Of the −0.54, +0.21 comes from the electrons with the atoms held, and −0.75 from the atoms' shifts, to which the vibration at 336 cm⁻¹ (76% O, 12% Y and 11% Sc, by kinetic energy) gives −0.43. The harvesting figure e₃₁,f²/ε is up to 2.2 GPa, with the normal along (x, y, z) = (0.00, 0.91, 0.41), where the film's relative permittivity is 15.1.", "In size, the largest longitudinal d is 3.0 pC/N, along (x, y, z) = (0.00, 0.83, 0.56). The largest voltage coefficient g of a plate with electrodes on its faces, which is d over the free crystal's permittivity, both along its normal, is 21.5 mV m/N, along (x, y, z) = (0.00, 0.85, 0.53). The largest shear coefficient of any cut is 6.7 pC/N in size, with the field along b, and the shear in a plane that contains the field. The hydrostatic coefficient, which is the polarisation that an equal pressure on all sides gives, is 0.6 pC/N in size. For a field along the polar axis, in whichever sense gives the larger result, the least of the three principal strain coefficients is −1.4 pC/N.", "The remaining notes are on the crystal's structure and ground state.", "The crystal lies 66 meV per atom above another structure of this formula, one built by analogy with a form of Ho₃ScO₆, in space group R-3."]}, "run_times": {"this_property": ["r²SCAN DFPT Γ-point phonons, permittivity and Born charges with their ground state (20 atoms, 36 k-points, further k-points of its own for the field's response): 52 s on 16 vCPUs (AMD EPYC).", "r²SCAN single point with Berry-phase polarisation, 7 runs (20 atoms, 80 k-points): 57 to 72 s each on 4 vCPUs (AMD EPYC), summing to 7.8 min.", "Together these used 45 vCPU-minutes."]}}